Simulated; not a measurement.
{"formula": "La9In3N2", "space_group": "P-3m1", "property": "magnetic moments under pressure", "method": {"name": "r²SCAN, from cells of slightly less and more volume with the shape and atoms relaxed, at 0 K", "program": "dft", "known_error": "In our tests of r²SCAN on three strongly magnetic metals, the net moment's fall with pressure was within 12% of the measured one in two of them, but three times too small in YFe₂, and in 29 crystals whose d ln m/d ln V was 1 or more, another meta-GGA found no magnetic order in half, and typically differed by a factor of two in the rest."}, "caution": "The crystal's structure or ground state is in some doubt; see the notes after the results.", "structure": {"cell": {"a": 7.26, "c": 8.89}, "sites": [["La", "3e", 0.5, 0, 0], ["La", "6i", 0.1718, 0.8282, 0.3278], ["In", "1a", 0, 0, 0], ["In", "2d", "1/3", "2/3", 0.6662], ["N", "2d", "1/3", "2/3", 0.1715]], "relaxed_in": "r²SCAN", "starting_structure": "a calculated one from the Alexandria database"}, "values": {"log_moment_slope_with_log_volume": 3.5, "hydrostatic_bulk_modulus_GPa": 49.1}, "ground_state": {"method": "r²SCAN", "program": "dft", "energy_above_hull_meV_per_atom": 34, "magnetic_order": "ferromagnetic", "kind_of_order_is_decided_in_this_method": false}, "notes_on_the_results": {"notes": ["With 2% less and more volume (steps of 0.02 in ln V), and the shape and atoms relaxed, in the same magnetic order, the pressure changes by +1.02 and −0.95 GPa, which is a bulk modulus of 49.1 GPa. Each 1% of volume changes a by 0.33% and c by 0.35%.", "The integral of the spin density's size, which is 0.13 μB per atom, changes by −6.16% when squeezed and by +7.82% when stretched, so d ln m/d ln V is 3.50. The net moment changes by −0.079 and +0.103 μB per formula unit.", "The remaining notes are on the crystal's structure and ground state.", "The magnetic order is undecided, since a rougher run with opposed spins, which are slight within the atomic spheres, ended near or below parallel spins and wasn't followed up. DFT often gives a metal weak moments that the real one lacks, so this one's may not be real."]}, "run_times": {"this_property": ["r²SCAN relaxation in a fixed cell, 5 runs (14 atoms, 288 k-points, spin-polarised): from 47 s (2 steps) to 99 s (4 steps) on 16 vCPUs (AMD EPYC), summing to 6.2 min."]}}